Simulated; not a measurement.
{"formula": "Na2Mn3Cl8", "space_group": "R-3m", "property": "phonon spectrum", "method": {"name": "harmonic phonons by finite displacements in r²SCAN+U", "program": "The DFT code for the forces and phonopy 4.13 for the interpolation, with our own scripts for the force constants and sums", "known_error": "In our tests of r²SCAN on magnetic insulators, mostly with a U, the highest optical frequency at Γ, without any longitudinal shift, was typically 1% from the measured one and at worst 35% (17 crystals), and the entropy, which lacks the spins' part, up to 22% too low (4)."}, "notes": ["The force constants are from frozen waves at 4 distinct wavevectors, on a superlattice that is at least 14 Å across.", "The LO–TO splitting is from Born charges and ε∞ found by perturbation theory with PBEsol+U, on the crystal as relaxed in PBEsol+U, with a U of 3.9 eV on Mn, so the longitudinal modes and the highest frequency are less sure than the rest.", "The optical frequencies at Γ are without the shift of the longitudinal modes.", "The sums over the modes are given whether or not the crystal survives to each temperature, and leave out anharmonicity, thermal expansion and the spins' part.", "An instability between the calculated wavevectors could be missed, as could a weak one to a uniform strain.", "The Debye temperature is that of a Debye spectrum with the same mean frequency, and can lie far from the usual one, which rests on the sound waves.", "The dispersion's lines are in the reciprocal axes of the conventional cell, and run from Γ up to the wave that doubles the primitive cell. A point with * is interpolated, which is least sure for the lowest branches, and can make a real mode imaginary. At ζ = 0 the longitudinal modes have their shift for that direction.", "Wavevectors q are in the reciprocal axes of the conventional cell.", "The remaining notes are on the crystal's structure and ground state.", "In our tests on five chlorides and bromides, the gap in r²SCAN with a U was up to 1.5 eV too narrow.", "r²SCAN+U can choose the wrong magnetic order, or give one to a crystal that really has none."], "caution": "The crystal's structure or ground state is in some doubt; see the notes after the results.", "values": {"has_imaginary_modes": false, "highest_frequency_cm-1": 284, "optical_frequencies_at_gamma_cm-1": [64, 81, 81, 100, 100, 106, 106, 122, 125, 128, 130, 130, 131, 131, 145, 145, 151, 151, 152, 173, 176, 176, 179, 179, 183, 189, 200, 207, 207, 227, 227, 230, 230, 246, 247, 249], "highest_longitudinal_frequency_at_gamma_cm-1": 281, "frequencies_at_zone_boundary_cm-1": {"q = (0, 0, 3/2)": [29, 29, 62, 77, 77, 77, 82, 82, 109, 109, 111, 122, 122, 125, 125, 129, 134, 134, 136, 157, 167, 167, 171, 172, 172, 181, 181, 181, 195, 196, 207, 207, 228, 228, 244, 244, 249, 258, 284], "q = (0, 1/2, 1)": [39, 54, 66, 71, 80, 87, 92, 95, 110, 118, 118, 119, 124, 129, 132, 138, 138, 145, 152, 158, 160, 160, 164, 170, 175, 175, 182, 185, 197, 208, 216, 216, 222, 226, 232, 236, 249, 253, 262], "q = (1/2, 0, 1/2)": [49, 54, 56, 64, 76, 88, 98, 101, 103, 111, 114, 115, 121, 130, 137, 138, 145, 146, 150, 160, 165, 165, 170, 170, 173, 177, 178, 194, 199, 208, 216, 217, 222, 227, 234, 237, 238, 249, 256]}, "dispersion_cm-1": {"(ζ, 0, 0)": {"ζ = 0": [0, 0, 0, 64, 81, 81, 100, 100, 106, 106, 122, 125, 128, 130, 130, 131, 131, 145, 145, 151, 152, 158, 173, 176, 176, 179, 183, 189, 200, 204, 207, 222, 227, 230, 230, 246, 247, 249, 268], "ζ = 3/4*": [42, 48, 64, 66, 72, 78, 88, 90, 108, 109, 120, 121, 122, 129, 132, 136, 141, 142, 145, 154, 160, 163, 166, 169, 180, 180, 184, 191, 194, 199, 203, 219, 224, 230, 238, 242, 245, 256, 266], "ζ = 3/2": [39, 54, 66, 71, 80, 87, 92, 95, 110, 118, 118, 119, 124, 129, 132, 138, 138, 145, 152, 158, 160, 160, 164, 170, 175, 175, 182, 185, 197, 208, 216, 216, 222, 226, 232, 236, 249, 253, 262]}, "(ζ, ζ, 0)": {"ζ = 0": [0, 0, 0, 64, 81, 81, 100, 100, 106, 106, 122, 125, 128, 130, 130, 131, 131, 145, 145, 151, 152, 158, 173, 176, 176, 179, 183, 189, 200, 204, 207, 222, 227, 230, 230, 246, 247, 249, 268], "ζ = 1/3*": [53, 60, 65, 69, 75, 81, 93, 100, 108, 110, 115, 122, 128, 129, 133, 138, 147, 148, 149, 157, 164, 164, 166, 169, 173, 174, 177, 189, 200, 203, 215, 223, 224, 230, 235, 237, 244, 245, 256], "ζ = 1/2": [39, 54, 66, 71, 80, 87, 92, 95, 110, 118, 118, 119, 124, 129, 132, 138, 138, 145, 152, 158, 160, 160, 164, 170, 175, 175, 182, 185, 197, 208, 216, 216, 222, 226, 232, 236, 249, 253, 262]}, "(0, 0, ζ)": {"ζ = 0": [0, 0, 0, 64, 81, 81, 100, 100, 106, 106, 122, 125, 129, 130, 130, 131, 131, 145, 145, 151, 151, 173, 176, 176, 179, 179, 180, 183, 189, 207, 207, 208, 227, 227, 230, 230, 246, 248, 281], "ζ = 3/4*": [19, 19, 51, 63, 79, 79, 89, 89, 113, 113, 114, 119, 119, 127, 131, 131, 137, 138, 138, 161, 161, 164, 174, 174, 180, 180, 180, 182, 185, 205, 207, 207, 229, 229, 237, 237, 248, 254, 283], "ζ = 3/2": [29, 29, 62, 77, 77, 77, 82, 82, 109, 109, 111, 122, 122, 125, 125, 129, 134, 134, 136, 157, 167, 167, 171, 172, 172, 181, 181, 181, 195, 196, 207, 207, 228, 228, 244, 244, 249, 258, 284]}}, "density_of_states": {"bin_width_cm-1": 20, "percent_of_modes": [0, 2, 4, 8, 6, 9, 13, 11, 13, 8, 6, 11, 7, 2, 0]}, "mean_frequency_cm-1": 155, "mean_frequency_by_element_cm-1": {"Na": 139, "Mn": 148, "Cl": 161}, "debye_temperature_of_the_mean_frequency_K": 297, "widest_gap_cm-1": 0, "zero_point_energy_meV_per_atom": 28.8, "vibrational_free_energy_meV_per_atom": {"50 K": 28, "100 K": 24, "200 K": 4, "298 K": -28, "600 K": -167, "1000 K": -412}, "vibrational_entropy_J_per_K_mol_atoms": {"50 K": 3.8, "100 K": 12.3, "200 K": 26.0, "298 K": 35.2, "600 K": 52.2, "1000 K": 64.8}, "isochoric_heat_capacity_J_per_K_mol_atoms": {"50 K": 7.7, "100 K": 16.6, "200 K": 22.3, "298 K": 23.7, "600 K": 24.6, "1000 K": 24.8}, "isochoric_specific_heat_at_298_K_J_per_g_K": 0.623, "mean_on_site_force_constant_N_per_m": {"Na": 28, "Mn": 87, "Cl": 61}, "rms_displacement_along_one_axis_at_298_K_Å": {"Na": 0.163, "Mn": 0.133, "Cl": 0.136}, "rms_displacement_along_one_axis_at_0_K_Å": {"Na": 0.077, "Mn": 0.053, "Cl": 0.061}, "rms_displacement_by_axis_at_298_K_Å": {"Na": {"c": 0.152, "perpendicular to c": 0.168}, "Mn": {"c": 0.142, "perpendicular to c": 0.129}, "Cl": {"c": 0.138, "perpendicular to c": 0.136}}}, "structure": {"cell": {"a": 7.46, "c": 19.616}, "sites": [["Na", "6c", 0, 0, 0.3418], ["Mn", "9d", 0.5, 0, 0.5], ["Cl", "6c", 0, 0, 0.0952], ["Cl", "18h", 0.1585, 0.8415, 0.2399]], "relaxed_in": "r²SCAN+U (U = 1.7 eV on Mn)", "starting_structure": "a measured one from the Crystallography Open Database"}, "ground_state": {"method": "r²SCAN+U", "program": "dft", "energy_above_hull_meV_per_atom": 1, "magnetic_order": "antiferromagnetic", "kind_of_order_is_decided_in_this_method": false}, "notes_on_the_results": {"notes": ["The zone's boundary is listed only where a wave doubles the cell. The softest mode there has 57% of its kinetic energy on Cl and 43% on Mn, and moves the atoms mostly perpendicular to c.", "The spectrum has no gap wider than 6 cm⁻¹.", "The forces are those of its calculated antiferromagnetic order at 0 K.", "The remaining notes are on the crystal's structure and ground state.", "The magnetic order is undecided, since the lowest states are too close to rank with confidence.", "The gap depends on the order: in r²SCAN+U and on the same k-points, another state, with a net moment of 15.0 μB per formula unit, has a gap that is 0.06 eV narrower."]}, "run_times": {"this_property": ["r²SCAN+U single point, 43 runs (spin-polarised): from 13 s (26 atoms, 32 k-points) to 49 s (52 atoms, 16 k-points) on 16 vCPUs (AMD EPYC), summing to 22 min.", "PBEsol+U single point (26 atoms, 25 k-points, spin-polarised): 15 s on 4 vCPUs (AMD EPYC).", "PBEsol+U single point (26 atoms, 64 k-points, spin-polarised): 9 s on 16 vCPUs (AMD EPYC).", "PBEsol+U relaxation (26 atoms, 25 k-points, spin-polarised, 5 steps): 12 s on 16 vCPUs (AMD EPYC).", "PBEsol+U single point with band energies, 2 runs (26 atoms, 64 k-points, spin-polarised): 12 s (bands at 13 k-points) and 20 s (bands at 26 k-points) on 16 vCPUs (AMD EPYC).", "PBEsol+U DFPT permittivity and Born charges with their ground state (26 atoms, 25 k-points, further k-points of its own for the field's response, spin-polarised): 51 s on 16 vCPUs (AMD EPYC).", "phonopy, phonon spectrum and thermal properties from given force constants (13 atoms): 5 s on 4 vCPUs (AMD EPYC).", "phonopy, phonon density of states from given force constants (13 atoms): 3 s on 4 vCPUs (AMD EPYC).", "phonopy, phonon dispersion from given force constants (13 atoms): 3 s on 4 vCPUs (AMD EPYC).", "Together these used 6.4 vCPU-hours."]}}